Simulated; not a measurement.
{"formula": "Bi2InS4", "space_group": "Pbam", "property": "surface energy and work function", "of": {"face": "(1 1 0)", "termination": "Bi, with S at 1.39 Å beneath it as cut"}, "method": {"name": "r²SCAN on a slab", "program": "dft", "known_error": "In our r²SCAN tests, work functions were 0.2 eV too low on average and up to 0.7 (37 faces of 16 crystals), and five elements' mean surface energies within 21% of measurement; compounds' are untested."}, "notes": ["The surface stress is rough: in our test on one face of a metal, it went from 0.8 to 1.9 N/m with the mesh and the thickness.", "Layers, chains or molecules can stay where the learned potential left them, with forces under the limit, so the outer atoms' moves are unsure.", "The cut isn't flat, but goes round some atoms.", "The cut breaks 7.3 Bi–S (3.03 Å) bonds per nm², besides 7.3 Bi–S (3.13 Å) contacts, for the two new faces together.", "The slab is bare and stoichiometric. A learned potential (PET-OMat) chose its cut and starting positions, from which r²SCAN relaxed it, with its middle held. A reconstruction may have been missed, and no other thickness was tried.", "The values leave out spin–orbit coupling."], "structure": {"cell": {"a": 7.281, "b": 12.569, "c": 3.785}, "sites": [["Bi", "4g", 0.1099, 0.3457, 0], ["In", "2b", 0, 0, 0.5], ["S", "4g", 0.2429, 0.0411, 0], ["S", "4h", 0.1224, 0.7994, 0.5]], "relaxed_in": "r²SCAN", "starting_structure": "a calculated one from the Alexandria database", "slab": {"atoms": 28, "thickness_A": 12.6, "surface_cell": {"a": 3.79, "b": 14.53, "gamma": 90.0}}}, "values": {"surface_energy_J_per_m2": 0.25, "work_function_eV": 3.64, "tensile_surface_stress_averaged_over_directions_N_per_m": 0.2, "outer_atoms_move_out_from_slab_middle_A": {"Bi": -0.12}}, "ground_state": {"method": "r²SCAN", "program": "dft", "energy_above_hull_meV_per_atom": 122, "magnetic_order": "none"}, "notes_on_the_results": {"notes": ["The remaining notes are on the crystal's structure and ground state.", "Spin–orbit coupling takes the ground state's density of states at the Fermi level from 0.42 to 0.51 per eV per atom."]}, "run_times": {"this_property": ["The learned potential PET-OMat, first guess at the structure, which DFT may not use (14 atoms): 6 s on 4 vCPUs (AMD EPYC).", "The learned potential PET-OMat, screening and relaxations of candidate slabs, 5 runs: from 73 s (at most 112 atoms, 1 face) to 4.9 min (at most 112 atoms, 13 faces) on 16 vCPUs, summing to 11 min.", "r²SCAN relaxation in a fixed cell, 4 runs (cell with vacuum): from 30 s (14 atoms, 50 k-points, 8 steps) to 1.9 min (28 atoms, 30 k-points, 7 steps) on 16 vCPUs, summing to 4.0 min.", "r²SCAN single point, 7 runs: from 27 s (14 atoms, 120 k-points, cell with vacuum) to 72 s (28 atoms, 75 k-points, cell with vacuum) on 16 vCPUs (Intel Xeon), summing to 5.1 min.", "Together these used 5.3 vCPU-hours.", "These runs were for 4 cuts of its faces together."]}}